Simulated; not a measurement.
{"formula": "C11H7BF9N3", "space_group": "P2_1", "property": "Bader charges", "method": {"name": "r²SCAN+rVV10, with Bader's analysis of the density", "program": "our DFT code", "known_error": "In our tests on over 100 crystals, our DFT code's and VASP's mean charges of an element differed by 0.01 e in the median, and by about 0.3 e at most, in perchlorates, where our DFT code's match a calculation with all the electrons."}, "notes": ["Sites are numbered by element in the order of the structure's list, and are given only where an element's atoms differ by 0.05 e or more.", "A Bader charge is not an oxidation state: in a salt it's usually smaller, and in an alloy it also counts how the atoms share the space.", "Our own script averages the atoms' charges, and gives any maximum of the density on a bond between two like atoms of a non-metal or metalloid to those atoms.", "The remaining notes are on the crystal's structure and ground state.", "In a crystal of molecules, the gap in r²SCAN+rVV10 was typically 35 to 45% narrower than by G₀W₀ in our tests."], "values": {"mean_charges_e": {"C": 0.59, "H": 0.11, "B": 2.52, "N": -0.99, "F": -0.75}, "charges_of_unlike_sites_e": {"C1": 0.68, "C2": 0.67, "C3": 0.67, "C4": 0.67, "C5": 0.67, "C6": 0.5, "C7": 1.1, "C8": 0.05, "C9": 1.15, "C10": 0.32, "C11": 0.01, "H1": 0.09, "H2": 0.09, "H3": 0.07, "H4": 0.09, "H5": 0.06, "H6": 0.08, "H7": 0.27, "N1": -0.7, "N2": -0.93, "N3": -1.34, "F1": -0.67, "F2": -0.66, "F3": -0.66, "F4": -0.66, "F5": -0.67, "F6": -0.87, "F7": -0.87, "F8": -0.87, "F9": -0.86}, "mean_basin_volumes_Å3": {"C": 8.0, "H": 5.9, "B": 1.0, "N": 11.8, "F": 15.7}}, "structure": {"cell": {"a": 8.043, "b": 7.603, "c": 10.55, "beta": 101.12}, "sites": [["C", "2a", -0.0027, 0, 0.2287], ["C", "2a", 0.0153, 0.6609, 0.8343], ["C", "2a", 0.0527, 0.3109, 0.2297], ["C", "2a", 0.08, 0.9896, 0.3561], ["C", "2a", 0.1325, 0.3007, 0.3579], ["C", "2a", 0.1479, 0.1399, 0.4218], ["C", "2a", 0.3069, 0.0676, 0.7452], ["C", "2a", 0.3462, 0.0158, 0.883], ["C", "2a", 0.4, 0.1913, 0.5869], ["C", "2a", 0.4161, 0.6787, 0.1811], ["C", "2a", 0.4595, 0.5455, 0.0819], ["H", "2a", 0.2781, 0.0993, 0.9401], ["H", "2a", 0.2982, 0.65, 0.2131], ["H", "2a", 0.3109, 0.8797, 0.8961], ["H", "2a", 0.4145, 0.8151, 0.1487], ["H", "2a", 0.3943, 0.4219, 0.0913], ["H", "2a", 0.421, 0.5926, -0.0166], ["H", "2a", 0.4743, 0.255, 0.5257], ["B", "2a", 0.503, 0.6334, 0.7243], ["N", "2a", 0.182, 0.0496, 0.6472], ["N", "2a", 0.2436, 0.1284, 0.5481], ["N", "2a", 0.4399, 0.1558, 0.7117], ["F", "2a", 0.0419, 0.4638, 0.1673], ["F", "2a", 0.0678, 0.3566, 0.8343], ["F", "2a", 0.0929, 0.6713, 0.9573], ["F", "2a", 0.1004, 0.8336, 0.4138], ["F", "2a", 0.1978, 0.4452, 0.4186], ["F", "2a", 0.346, 0.5969, 0.7557], ["F", "2a", 0.3709, 0.1309, 0.1637], ["F", "2a", 0.4588, 0.0063, 0.3624], ["F", "2a", 0.5005, 0.7997, 0.6654]], "relaxed_in": "r²SCAN+rVV10", "starting_structure": "a measured one from the Crystallography Open Database"}, "ground_state": {"method": "r²SCAN+rVV10", "program": "our DFT code", "energy_above_hull_meV_per_atom": 293, "magnetic_order": "none"}, "notes_on_the_results": {"notes": ["The basins leave out 3% of the cell, where the density is under 0.001 electrons per bohr³.", "The remaining notes are on the crystal's structure and ground state.", "Its volume ends 5% smaller than in the measured structure from which it began. The calculation leaves out thermal and zero-point expansion."]}, "run_times": {"this_property": ["Our DFT code, r²SCAN+rVV10 single point with Bader charges (62 atoms, 60 k-points): 89 s on 16 vCPUs (Intel Xeon)."]}}